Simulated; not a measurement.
{"formula": "CaBiO(CO3)F", "space_group": "Pcca", "property": "large polarons", "method": {"name": "r²SCAN, by Fröhlich's model and Feynman's solution of it, from the band masses, the Born charges and the vibrations at Γ", "program": "dft", "known_error": "In our tests on six simple semiconductors and halides, the electrons' coupling lay within 20% of the value that follows from measurements in five (listed by Devreese, arXiv:cond-mat/0004497) and was half of it in CuCl (whose measured phonon we took from memory), and holes, edges of d or f bands and compounds of Pb, Bi or Po weren't tested."}, "notes": ["The values leave out spin–orbit coupling.", "The remaining notes are on the crystal's structure and ground state.", "With spin–orbit coupling a gap in r²SCAN is usually too narrow, so it needn't be nearer the real one than the gap without."], "caution": "Some of these results are doubtful; see the notes after them.", "structure": {"cell": {"a": 5.354, "b": 13.591, "c": 5.359}, "sites": [["Ca", "4c", 0, 0.4006, 0.25], ["Bi", "4c", 0, 0.0945, 0.25], ["C", "4c", 0, 0.7439, 0.25], ["O", "4c", 0, 0.8406, 0.25], ["O", "4d", 0.25, 0, 0.0027], ["O", "8f", 0.1482, 0.3007, 0.8973], ["F", "4e", 0.25, 0.5, 0.0125]], "relaxed_in": "r²SCAN", "starting_structure": "a measured one from the Crystallography Open Database"}, "values": {"electron_frohlich_coupling": null, "electron_polaron_binding_meV": null, "electron_polaron_mass_m_e": null, "hole_frohlich_coupling": null, "hole_polaron_binding_meV": null, "hole_polaron_mass_m_e": null, "mean_longitudinal_polar_phonon_meV": null}, "ground_state": {"method": "r²SCAN", "program": "dft", "energy_above_hull_meV_per_atom": 0, "magnetic_order": "none"}, "notes_on_the_results": {"notes": ["A vibration at Γ is imaginary, at 50i cm⁻¹, so the crystal would distort. That vibration's kinetic energy is 47% O and 42% Bi. The model can't be solved with that vibration. ε∞, which doesn't depend on the vibrations, is 3.77.", "The remaining notes are on the crystal's structure and ground state.", "Without spin–orbit coupling, a wide gap in r²SCAN of an oxide of Bi is typically within about 10% of the measured edge of absorption."]}, "run_times": {"this_property": ["r²SCAN DFPT Γ-point phonons, permittivity and Born charges with their ground state (32 atoms, 36 k-points, further k-points of its own for the field's response): 2.8 min on 16 vCPUs (AMD EPYC).", "r²SCAN single point with band energies, 4 runs (32 atoms, 36 k-points): from 11 s (bands at 11 k-points) to 21 s (bands at 56 k-points) on 16 vCPUs (AMD EPYC), summing to 57 s.", "Together these used 59 vCPU-minutes."]}}